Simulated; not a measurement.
{"formula": "CaAu2Al", "space_group": "R-3m", "property": "orbital make-up of the electronic states", "method": {"name": "r²SCAN, with Löwdin's projections of the states", "program": "our DFT code", "known_error": "In our tests on 61 crystals, our DFT code and VASP agreed within 0.05 eV on a centre and 1 point on a share nine times in ten, but another choice of orbitals often changes a share by 10 to 60% of itself, and typically moves a centre by 0.1 eV, or by 0.3 for an early metal's d and 0.7 for a metal's p."}, "notes": ["Our DFT code projects the states on free atoms' orbitals, made orthogonal by Löwdin's method, and our own script averages over energy, so counts and shares are approximate.", "A shell's centre is the mean energy of the middle 80% of its filled states, over all its element's atoms, and its marks are the means around their 10% and 90% points. Its count includes its share of the bonds, so a formally empty shell has one too.", "Energies are from the Fermi level, and states are counted down to −12 eV, or −17 for Al 3p. A shell may have gaps between its marks, so its centre is a mean and needn't be a level. Weight in a distant band can pull a mark far out, and the centre too.", "Densities of states are of both spins, and are converged to about 5%, except beside narrow peaks and in dips. Those at the Fermi level are averaged over about 0.1 eV, so beside a steep edge they take in its tail.", "The rest of the states lies in shells that aren't named, such as most elements' outer s, or in no orbital, as between the atoms. Most metals' empty p shells aren't projected on, so their neighbours' counts and shares take in part of that weight.", "The empty d shell of Ca is projected on for the shares, and not for the counts.", "The d shell of Ca is wide enough to take in part of the neighbours' states, so its weight at the Fermi level can be too high.", "These states are calculated without spin–orbit coupling, which would split Au 5d."], "caution": "The crystal's structure or ground state is in some doubt; see the notes after the results.", "structure": {"cell": {"a": 4.452, "c": 15.149}, "sites": [["Ca", "3a", 0, 0, 0], ["Au", "6c", 0, 0, 0.2075], ["Al", "3b", 0, 0, 0.5]], "relaxed_in": "r²SCAN", "starting_structure": "a calculated one from the Alexandria database"}, "values": {"filled_shells": {"Au 5d": {"electrons_per_atom": 9.7, "centre_eV": -5.1, "lower_mark_eV": -6.5, "upper_mark_eV": -3.8}, "Al 3p": {"electrons_per_atom": 2.8, "centre_eV": -3.2, "lower_mark_eV": -7.0, "upper_mark_eV": -0.3}}, "states_at_the_fermi_level_per_eV_per_atom": 0.43, "mean_states_per_eV_per_atom_in_ranges_from_the_fermi_level": {"−1.5 to 0 eV": 0.36, "−0.3 to 0 eV": 0.44, "0 to 0.3 eV": 0.39, "0 to 1.5 eV": 0.4}, "shares_at_the_fermi_level_percent": {"Al 3p": 42, "Ca 3d": 17, "Au 5d": 9, "the rest": 32}, "states_at_the_fermi_level_per_eV_per_atom_of_its_element": {"Ca 3d": 0.29, "Au 5d": 0.074, "Al 3p": 0.72}}, "ground_state": {"method": "r²SCAN", "program": "our DFT code", "energy_above_hull_meV_per_atom": 69, "magnetic_order": "none"}, "notes_on_the_results": {"notes": ["Within 1.5 eV of the Fermi level the density of states, per eV and atom and averaged over about 0.1 eV, is highest (0.47) at +0.85 eV. Within 1.5 eV of the Fermi level it is lowest (0.29) at −1.10 eV.", "The remaining notes are on the crystal's structure and ground state.", "The crystal lies 69 meV per atom above another structure of this formula, one from our own calculations in space group Pnma."]}, "run_times": {"this_property": ["Our DFT code, r²SCAN single point with density of states, 2 runs (4 atoms, 10×10×10 k-mesh, 18×18×18 k-mesh for the density of states): 14 to 17 s each on 16 vCPUs (Intel Xeon).", "Of these, the runs added for the analysis of the shells (methods run: r²SCAN) used 4.5 vCPU-minutes.", "Of these, the runs added for the analysis of the Fermi level (methods run: r²SCAN) used 3.7 vCPU-minutes.", "A calculation may also rest on runs that weren't added for it."]}}